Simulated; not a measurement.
{"formula": "I", "space_group": "Cmce", "property": "sound speeds, the Debye temperature, and rough estimates of the thermal conductivity", "method": {"name": "Christoffel's equation for sound, starting from the crystal as relaxed in revPBE+D3", "program": "dft", "run_in": "revPBE+D3", "by_quantity": ["Debye temperature, longitudinal speed of sound, transverse speed of sound: revPBE+D3, from the elastic constants"], "in_general": "The elastic constants, from strained cells in the ground state's own method, give the speeds and the Debye temperature. Cahill's model gives the conductivity of a glass, and Slack's formula a rough one for the crystal, with no scattering calculated and the anharmonicity guessed from Poisson's ratio. In our test on 51 measured crystals, with r²SCAN's elastic constants, Slack's was typically off by a factor of 2.6, either way. The ground state's own program gives the stresses. Our own scripts fit the elastic constants to them, and apply the published formulas."}, "values": {"longitudinal_sound_speed_of_a_polycrystal_in_km/s": 2.39, "shear_sound_speed_of_a_polycrystal_in_km/s": 1.47, "Debye_mean_of_the_sound_speeds_in_km/s": 1.48, "highest_sound_speed_in_any_direction_in_km/s": 3.57, "lowest_sound_speed_in_any_direction_in_km/s": 0.95, "acoustic_impedance_of_a_polycrystal_in_MRayl": 13.1, "Debye_temperature_from_the_elastic_constants_in_K": 130, "least_lattice_thermal_conductivity_at_300_K_by_Cahill's_model_in_W/(m_K)": 0.26, "lattice_thermal_conductivity_at_300_K_by_Slack's_formula_in_W/(m_K)": 2.5}, "structure": {"cell": {"a": 7.148, "b": 4.482, "c": 9.638}, "sites": [["I", "8f", 0, 0.1704, 0.1223]], "relaxed_in": "revPBE+D3", "starting_structure": "a measured one from the Crystallography Open Database"}, "notes_on_the_results": {"notes": ["Sound, from the elastic constants by the DFT code's revPBE+D3: in a polycrystal 2.39 km/s lengthwise and 1.47 in shear, from a bulk modulus of 15.6 GPa, a shear modulus of 11.7 GPa and a density of 5.46 g/cm³. Its acoustic impedance is 13.1 MRayl.", "The three waves' speeds in km/s are 2.07, 1.31 and 0.98 along a; 2.56, 2.22 and 1.31 along b; 3.08, 2.56 and 0.98 along c. Over all directions they range from 0.95 to 3.57.", "Debye temperature: 130 K, from a mean speed of 1.48 km/s, which is over the single crystal's directions and weights the slowest waves most.", "Cahill's model gives 0.26 W/(m K) at 300 K for the conductivity that its lattice would have as a glass, which is roughly the least that it could have.", "Slack's formula gives 2.5 W/(m K) at 300 K, for 4 atoms in the primitive cell and a Grüneisen parameter of 1.28, which is only guessed from Poisson's ratio, 0.20. No scattering of phonons was calculated."]}, "run_times": {"this_calculation": ["revPBE+D3 relaxation in a fixed cell for the elastic constants, 7 runs (4 atoms, 384 k-points): from 21 s (3 steps) to 68 s (4 steps) on 4 vCPUs, summing to 4.4 min."]}}